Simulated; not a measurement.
{"formula": "Ba3AgNb2O9", "space_group": "C2/m", "property": "phonon spectrum", "method": {"name": "harmonic phonons by finite displacements in r²SCAN", "program": "Our DFT code for the forces and phonopy 4.13 for the interpolation, with our own scripts for the force constants and sums", "known_error": "In our tests of r²SCAN, 11 of 136 crystals with a measured structure had an imaginary mode, and in 7 crystals whose lowest mode was at 20i to 73i cm⁻¹, VASP's lay within 9 cm⁻¹ of it."}, "notes": ["The force constants are from frozen waves at 8 distinct wavevectors, on a superlattice that is at least 11 Å across.", "Its magnetic state has less symmetry than its space group, as has any distortion that comes with it, which can split modes, and where it makes two kinds of one named point, the softer is listed.", "The LO–TO splitting is from Born charges and ε∞ found by perturbation theory in our DFT code with PBEsol+U, on the crystal as relaxed in PBEsol+U, with a U of 5 eV on Ag, so the longitudinal modes and the highest frequency are less sure than the rest.", "The optical frequencies at Γ are without the shift of the longitudinal modes.", "The zone's boundary is listed only where a wave doubles the cell.", "The dispersion's lines are in the reciprocal axes of the conventional cell, and run from Γ up to the wave that doubles the primitive cell. A point with * is interpolated, which is least sure for the lowest branches, and can make a real mode imaginary. At ζ = 0 the longitudinal modes have their shift for that direction. The moments make some equivalent directions unlike. Each line is only one of those, and its indices don't say which.", "A negative frequency is an imaginary one.", "Wavevectors q are in the reciprocal axes of the conventional cell.", "The remaining notes are on the crystal's structure and ground state.", "r²SCAN can choose the wrong magnetic order, or give one to a crystal that really has none."], "caution": "Some of these results are doubtful; see the notes after them.", "values": {"has_imaginary_modes": true, "most_imaginary_frequency_cm-1": -40, "most_imaginary_at": "q = (0, 0, 1/2)", "highest_frequency_cm-1": 810, "optical_frequencies_at_gamma_cm-1": [52, 68, 74, 85, 90, 95, 96, 102, 108, 109, 109, 114, 117, 128, 128, 129, 164, 170, 218, 222, 231, 235, 240, 250, 268, 276, 287, 338, 340, 384, 389, 401, 402, 463, 493, 523, 533, 600, 610, 621, 792, 803], "highest_longitudinal_frequency_at_gamma_cm-1": 809, "frequencies_at_zone_boundary_cm-1": {"q = (0, 0, 1/2)": [-40, -26, 24, 54, 64, 64, 69, 86, 94, 97, 100, 108, 114, 120, 123, 124, 137, 151, 151, 154, 184, 188, 205, 229, 238, 253, 260, 284, 285, 329, 333, 381, 385, 392, 398, 407, 469, 479, 543, 601, 604, 621, 678, 790, 807], "q = (1, 0, 0)": [47, 60, 73, 76, 76, 80, 82, 90, 93, 97, 117, 119, 129, 140, 148, 149, 157, 159, 172, 196, 204, 205, 216, 224, 238, 241, 299, 303, 326, 336, 340, 352, 354, 403, 404, 423, 448, 471, 534, 548, 598, 641, 728, 777, 794], "q = (1/2, 1/2, 0)": [64, 66, 68, 71, 75, 83, 85, 90, 94, 101, 122, 127, 132, 146, 148, 153, 154, 175, 177, 188, 196, 200, 217, 222, 245, 249, 289, 294, 319, 334, 336, 357, 362, 392, 409, 426, 454, 482, 486, 596, 603, 626, 710, 778, 789], "q = (1/2, 1/2, 1/2)": [67, 68, 73, 74, 81, 83, 87, 93, 95, 111, 116, 119, 134, 136, 146, 147, 170, 174, 176, 188, 204, 206, 221, 225, 235, 258, 277, 293, 308, 318, 341, 354, 355, 402, 410, 429, 458, 474, 501, 588, 606, 627, 692, 780, 790], "q = (1, 0, 1/2)": [71, 71, 79, 79, 83, 86, 90, 93, 95, 101, 115, 119, 127, 129, 133, 140, 149, 157, 189, 195, 196, 213, 230, 232, 240, 253, 267, 298, 320, 324, 334, 347, 351, 404, 407, 420, 453, 486, 510, 531, 601, 655, 717, 770, 800]}, "dispersion_cm-1": {"(ζ, 0, 0)": {"ζ = 0": [0, 0, 0, 52, 74, 74, 85, 90, 95, 96, 103, 108, 109, 113, 117, 122, 128, 129, 156, 164, 207, 218, 229, 231, 235, 250, 268, 276, 286, 338, 340, 374, 384, 390, 401, 403, 474, 493, 533, 552, 600, 610, 712, 792, 804], "ζ = 1/2*": [44, 47, 70, 72, 76, 81, 82, 87, 94, 97, 98, 115, 120, 121, 129, 134, 145, 147, 160, 184, 208, 214, 220, 226, 238, 244, 271, 290, 311, 331, 338, 374, 375, 387, 406, 414, 461, 481, 542, 542, 599, 626, 719, 785, 799], "ζ = 1": [47, 60, 73, 76, 76, 80, 82, 90, 93, 97, 117, 119, 129, 140, 148, 149, 157, 159, 172, 196, 204, 205, 216, 224, 238, 241, 299, 303, 326, 336, 340, 352, 354, 403, 404, 423, 448, 471, 534, 548, 598, 641, 728, 777, 794]}, "(0, ζ, 0)": {"ζ = 0": [0, 0, 0, 63, 68, 74, 85, 90, 96, 98, 102, 108, 109, 110, 114, 128, 128, 129, 129, 170, 214, 218, 222, 235, 240, 250, 268, 276, 287, 338, 340, 357, 386, 389, 401, 402, 463, 523, 523, 533, 610, 621, 693, 792, 803], "ζ = 1/2*": [65, 68, 70, 75, 80, 84, 87, 88, 103, 109, 116, 117, 132, 139, 143, 152, 158, 181, 183, 191, 191, 210, 212, 227, 238, 275, 279, 300, 301, 320, 335, 361, 363, 393, 410, 427, 455, 474, 498, 595, 600, 621, 711, 777, 790], "ζ = 1": [47, 60, 73, 76, 76, 80, 82, 90, 93, 97, 117, 119, 129, 140, 148, 149, 157, 159, 172, 196, 204, 205, 216, 224, 238, 241, 299, 303, 326, 336, 340, 352, 354, 403, 404, 423, 448, 471, 534, 548, 598, 641, 728, 777, 794]}, "(0, 0, ζ)": {"ζ = 0": [0, 0, 0, 52, 70, 74, 85, 93, 95, 96, 107, 108, 109, 110, 117, 127, 128, 129, 130, 164, 186, 218, 225, 231, 235, 240, 250, 268, 276, 338, 340, 378, 384, 391, 401, 403, 469, 493, 533, 600, 610, 614, 667, 792, 807], "ζ = 1/4*": [17, 31, 37, 52, 60, 66, 75, 85, 91, 97, 98, 104, 111, 116, 118, 119, 131, 135, 146, 179, 183, 203, 207, 231, 235, 248, 254, 278, 282, 334, 336, 384, 384, 388, 394, 409, 469, 485, 538, 600, 606, 618, 673, 791, 807], "ζ = 1/2": [-40, -26, 24, 54, 64, 64, 69, 86, 94, 97, 100, 108, 114, 120, 123, 124, 137, 151, 151, 154, 184, 188, 205, 229, 238, 253, 260, 284, 285, 329, 333, 381, 385, 392, 398, 407, 469, 479, 543, 601, 604, 621, 678, 790, 807]}}, "density_of_states": {"bin_width_cm-1": 50, "percent_of_modes": [1, 19, 16, 10, 10, 7, 7, 6, 5, 5, 2, 3, 4, 1, 2, 4, 1], "percent_imaginary": 0.1}, "mean_frequency_cm-1": null, "zero_point_energy_meV_per_atom": null, "vibrational_entropy_J_per_K_mol_atoms": null, "isochoric_heat_capacity_J_per_K_mol_atoms": null}, "structure": {"cell": {"a": 10.348, "b": 5.785, "c": 7.293, "beta": 93.5}, "sites": [["Ag", "2a", 0, 0, 0], ["Ba", "2c", 0, 0, 0.5], ["Ba", "4i", 0.3318, 0, 0.1657], ["Nb", "4i", 0.3383, 0, 0.6694], ["O", "2d", 0, 0.5, 0.5], ["O", "4f", 0.25, 0.25, 0.5], ["O", "4i", 0.1952, 0, 0.8164], ["O", "8j", 0.0743, 0.2591, 0.1888]], "relaxed_in": "r²SCAN", "starting_structure": "a calculated one from the Alexandria database"}, "ground_state": {"method": "r²SCAN", "program": "our DFT code", "energy_above_hull_meV_per_atom": 24, "magnetic_order": "antiferromagnetic"}, "notes_on_the_results": {"notes": ["There are imaginary modes at 1 of the 8 wavevectors that were calculated. The lowest calculated mode is 40i cm⁻¹ at q = (0, 0, 1/2). It has 86% of its kinetic energy on O. O moves furthest. So the crystal would distort at 0 K, unless zero-point motion prevents it. Heat can make such a structure stable, which harmonic phonons can't show.", "The sums over the modes don't count as values, since they need every mode to be real. With every imaginary mode taken as a real one of the same size, the sums over the zone give a mean frequency of 280 cm⁻¹, a zero-point energy of 52.0 meV per atom, and at 298 K an entropy of 26.6 and a heat capacity of 20.7 J/(K·mol of atoms). The lowest gap in the spectrum runs from 429 to 446 cm⁻¹.", "The forces are those of its calculated antiferromagnetic order at 0 K.", "The remaining notes are on the crystal's structure and ground state.", "The crystal's relaxation began in space group P-3m1 with 15 atoms in the primitive cell, and didn't keep that symmetry.", "Without a U, the gap in r²SCAN of a compound with moments on an open d shell can be several times too narrow."]}, "run_times": {"this_property": ["Our DFT code, r²SCAN single point, 232 runs (spin-polarised): from 69 s (30 atoms, 192 k-points) to 11 min (60 atoms, 96 k-points) on 16 vCPUs, summing to 17 h.", "Our DFT code, PBEsol+U single point, 3 runs (30 atoms, spin-polarised): from 12 s (24 k-points) to 27 s (96 k-points) on 16 vCPUs (Intel Xeon), summing to 54 s.", "Our DFT code, PBEsol+U search for the lowest filling of the orbitals (30 atoms, 8 k-points, spin-polarised, light settings): 24 s on 4 vCPUs (Intel Xeon).", "Our DFT code, PBEsol+U relaxation (30 atoms, 60 k-points, spin-polarised, 8 steps): 45 s on 16 vCPUs (Intel Xeon).", "Our DFT code, PBEsol+U single point with band energies, 3 runs (30 atoms, 96 k-points, spin-polarised): from 28 s (bands at 15 k-points) to 74 s (bands at 179 k-points) on 16 vCPUs (Intel Xeon), summing to 2.4 min.", "Our DFT code, PBEsol+U DFPT permittivity and Born charges with their ground state (30 atoms, 60 k-points, further k-points of its own for the field's response, spin-polarised): 8.5 min on 16 vCPUs (Intel Xeon).", "phonopy, phonon spectrum and thermal properties from given force constants (15 atoms): 8 s on 4 vCPUs (AMD EPYC).", "phonopy, phonon density of states from given force constants (15 atoms): 4 s on 4 vCPUs (AMD EPYC).", "phonopy, phonon dispersion from given force constants (15 atoms): 2 s on 4 vCPUs (AMD EPYC).", "Together these used 280 vCPU-hours."]}}